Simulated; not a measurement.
{"formula": "W3MoFe8", "space_group": "P3m1", "property": "magnetic ground state among collinear orders", "method": {"name": "r²SCAN", "program": "dft", "known_error": "On metals of V to Ni other than oxides and halides in our tests, it told rightly whether a magnet has a net moment or is an antiferromagnet in 82 of 96, made strong magnets' net moments 14% too large on average, and gave moments to 13 of 22 that have no magnetic order. Its competing phases and elements may have used any of our builds. Put on one zero, their energies agreed within 0.13 meV per atom in nine of ten, but about one magnetic run in fifty ended in another state."}, "notes": ["The moments are spins alone, and a site's is that within a sphere whose radius is about 0.4 of its atom's shortest bond.", "A label such as W2 counts that element's sites, in the structure's order.", "The values with spin–orbit coupling rest on a further run, with no atom moved and the spins started along c. All the others leave it out.", "Moments that are too large can reverse the polarisation's sign, as they do in iron.", "r²SCAN puts the magnetic metals Cr, Fe and Co too low in energy beside many of their compounds, so one that has been made can seem unstable, most of all where that element is among its competing phases.", "In our tests r²SCAN made most magnetic metals' net moments too large, a few by over half. A weak moment can be several times too large, and even a large one may not be real."], "caution": "Some of these results are doubtful; see the notes after them.", "values": {"magnetic_order": "ferromagnetic", "kind_of_order_is_decided_in_this_method": true, "net_moment_μB_per_formula_unit": 20.94, "magnetisation_T": 1.57, "site_moments_μB": {"W2": 0.11, "W3": 0.09, "Mo": 0.29, "Fe1": 2.66, "Fe2": 2.69, "Fe3": 2.63, "Fe4": 2.64}, "spin_polarisation_at_fermi_level_percent": -7, "with_spin_orbit": {"sizes_of_spin_moments_μB": {"Mo": 0.29, "Fe": 2.65}, "net_spin_moment_μB_per_formula_unit": 20.99}, "without_it_on_the_same_k_points": {"sizes_of_spin_moments_μB": {"Mo": 0.3, "Fe": 2.66}, "net_spin_moment_μB_per_formula_unit": 21.12}, "list_of_orders": [{"order": "parallel spins", "energy_meV_per_magnetic_atom": 0}, {"order": "spins opposed in none of the Fe1–Fe3 pairs at 2.41 Å, none of the Fe1–Fe4 pairs at 2.41 Å, none of the Fe2–Fe3 pairs at 2.41 Å and all of the Fe2–Fe4 pairs at 2.41 Å", "energy_meV_per_magnetic_atom": 25}, {"order": "spins opposed in all of the Fe1–Fe3 pairs at 2.41 Å, none of the Fe1–Fe4 pairs at 2.41 Å, none of the Fe2–Fe3 pairs at 2.41 Å and none of the Fe2–Fe4 pairs at 2.41 Å", "energy_meV_per_magnetic_atom": 27}]}, "structure": {"cell": {"a": 4.789, "c": 7.811}, "sites": [["W", "1a", 0, 0, 0], ["W", "1a", 0, 0, 0.3791], ["W", "1b", "1/3", "2/3", 0.4989], ["Mo", "1b", "1/3", "2/3", 0.8789], ["Fe", "1c", "2/3", "1/3", 0.4392], ["Fe", "1c", "2/3", "1/3", 0.9392], ["Fe", "3d", 0.4969, 0.5031, 0.1894], ["Fe", "3d", 0.8365, 0.1635, 0.689]], "relaxed_in": "r²SCAN", "starting_structure": "a calculated one from the Alexandria database"}, "ground_state": {"method": "r²SCAN", "program": "dft", "energy_above_hull_meV_per_atom": 136}, "notes_on_the_results": {"notes": ["By their coarse meshes of k-points, the list's energies can be several meV off.", "The polarisation is averaged over about 0.1 eV, and is negative since it favours the minority spin.", "This is the lowest state found from 20 collinear starts. The list's distances and energies, per Fe, are from rougher runs with fewer k-points, on the structure relaxed from parallel spins. With the two compared states relaxed and with the full k-points, the best other state lies 22 meV per Fe higher. The list leaves out further states, from +31 up."]}}